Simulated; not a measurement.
{"formula": "Cu2MoSe4", "space_group": "I-42m", "property": "phonon spectrum", "method": {"name": "harmonic phonons by finite displacements in r²SCAN+rVV10", "program": "The DFT code for the forces and phonopy 4.13 for the interpolation, with our own scripts for the force constants and sums", "known_error": "In our tests of r²SCAN on insulators without moments, the highest optical frequency at Γ, without any longitudinal shift, was typically 1.3% from the measured one (91 crystals) and the entropy at 298 K 1.2% (62), with nine in ten within about 6 and 4%, but one soft polar mode was 30% too low."}, "notes": ["The force constants are from frozen waves at 4 distinct wavevectors, on a superlattice that is at least 11 Å across.", "The LO–TO splitting is from Born charges and ε∞ found by perturbation theory with r²SCAN.", "The optical frequencies at Γ are without the shift of the longitudinal modes.", "The sums over the modes are given whether or not the crystal survives to each temperature, and leave out anharmonicity and thermal expansion.", "An instability between the calculated wavevectors could be missed, as could a weak one to a uniform strain.", "The Debye temperature is that of a Debye spectrum with the same mean frequency, and can lie far from the usual one, which rests on the sound waves.", "The dispersion's lines are in the reciprocal axes of the conventional cell, and run from Γ up to the wave that doubles the primitive cell. A point with * is interpolated, which is least sure for the lowest branches, and can make a real mode imaginary. At ζ = 0 the longitudinal modes have their shift for that direction.", "Wavevectors q are in the reciprocal axes of the conventional cell.", "The remaining notes are on the crystal's structure and ground state.", "r²SCAN+rVV10 puts Cu's and Ag's filled d levels too high, so such a compound's gap is typically 0.6 to 1.1 eV too narrow, and can close."], "caution": "Some of these results are doubtful; see the notes after them.", "structure": {"cell": {"a": 5.502, "c": 10.731}, "sites": [["Cu", "4c", 0, 0.5, 0], ["Mo", "2a", 0, 0, 0], ["Se", "8i", 0.2442, 0.2442, 0.1309]], "relaxed_in": "r²SCAN+rVV10", "starting_structure": "a calculated one, made by putting other elements into a structure from the Materials Project or the Crystallography Open Database and relaxing it with the learned potential PET-OMat"}, "values": {"has_imaginary_modes": false, "highest_frequency_cm-1": 343, "optical_frequencies_at_gamma_cm-1": [78, 78, 84, 95, 139, 160, 160, 168, 168, 182, 183, 200, 205, 205, 262, 333, 337, 337], "highest_longitudinal_frequency_at_gamma_cm-1": 343, "frequencies_at_zone_boundary_cm-1": {"q = (0, 0, 1)": [31, 31, 47, 76, 76, 80, 101, 138, 160, 160, 168, 168, 183, 184, 198, 205, 205, 261, 334, 341, 341], "q = (1/2, 0, 1/2)": [34, 47, 54, 73, 80, 100, 103, 116, 156, 159, 171, 174, 184, 192, 199, 205, 205, 266, 333, 338, 341], "q = (1/2, 1/2, 0)": [44, 46, 57, 67, 101, 102, 107, 115, 123, 166, 182, 184, 191, 196, 197, 197, 212, 269, 338, 339, 341]}, "dispersion_cm-1": {"(ζ, 0, 0)": {"ζ = 0": [0, 0, 0, 78, 78, 84, 95, 139, 160, 161, 168, 168, 182, 183, 200, 205, 205, 262, 333, 337, 343], "ζ = 1/4*": [23, 28, 58, 64, 82, 83, 100, 131, 159, 160, 170, 171, 183, 187, 200, 205, 205, 264, 333, 338, 341], "ζ = 1/2*": [34, 48, 54, 75, 79, 100, 103, 116, 156, 159, 172, 173, 184, 192, 199, 205, 205, 266, 333, 338, 341], "ζ = 3/4*": [39, 42, 61, 67, 79, 83, 102, 131, 159, 160, 169, 170, 184, 188, 198, 205, 206, 263, 333, 340, 341], "ζ = 1": [31, 31, 47, 76, 76, 80, 101, 138, 160, 160, 168, 168, 183, 184, 198, 205, 205, 261, 334, 341, 341]}, "(ζ, ζ, 0)": {"ζ = 0": [0, 0, 0, 78, 78, 84, 95, 139, 160, 161, 168, 168, 182, 183, 200, 205, 205, 262, 333, 337, 343], "ζ = 1/8*": [17, 29, 38, 71, 77, 85, 99, 135, 156, 164, 169, 169, 183, 185, 200, 204, 206, 263, 333, 337, 342], "ζ = 1/4*": [34, 50, 60, 70, 74, 83, 106, 126, 145, 166, 172, 175, 186, 190, 199, 202, 208, 265, 335, 339, 340], "ζ = 3/8*": [48, 49, 52, 70, 91, 91, 112, 115, 132, 166, 179, 182, 189, 193, 198, 199, 211, 268, 337, 339, 340], "ζ = 1/2": [44, 46, 57, 67, 101, 102, 107, 115, 123, 166, 182, 184, 191, 196, 197, 197, 212, 269, 338, 339, 341]}, "(0, 0, ζ)": {"ζ = 0": [0, 0, 0, 78, 78, 84, 96, 139, 160, 160, 168, 168, 182, 183, 200, 205, 205, 262, 335, 337, 337], "ζ = 1/4*": [11, 11, 18, 78, 78, 83, 97, 139, 160, 160, 168, 168, 183, 183, 200, 205, 205, 262, 335, 338, 338], "ζ = 1/2*": [21, 21, 33, 77, 77, 82, 98, 139, 160, 160, 168, 168, 183, 183, 199, 205, 205, 261, 335, 339, 339], "ζ = 3/4*": [28, 28, 44, 77, 77, 81, 100, 138, 160, 160, 168, 168, 183, 184, 198, 205, 205, 261, 334, 340, 340], "ζ = 1": [31, 31, 47, 76, 76, 80, 101, 138, 160, 160, 168, 168, 183, 184, 198, 205, 205, 261, 334, 341, 341]}}, "density_of_states": {"bin_width_cm-1": 20, "percent_of_modes": [0, 4, 9, 10, 6, 7, 4, 4, 13, 16, 9, 0, 0, 5, 0, 0, 10, 4]}, "mean_frequency_cm-1": 168, "mean_frequency_by_element_cm-1": {"Cu": 152, "Mo": 241, "Se": 158}, "debye_temperature_of_the_mean_frequency_K": 322, "widest_gap_cm-1": 64, "branch_groups": [{"branches": 17, "range_cm-1": [0, 212], "kinetic_energy_percent": {"Se": 58, "Cu": 34}}, {"branches": 1, "range_cm-1": [261, 269], "kinetic_energy_percent": {"Se": 93}}, {"branches": 3, "range_cm-1": [333, 343], "kinetic_energy_percent": {"Mo": 57, "Se": 40}}], "zero_point_energy_meV_per_atom": 31.3, "vibrational_free_energy_meV_per_atom": {"50 K": 30, "100 K": 26, "200 K": 4, "298 K": -27, "600 K": -167, "1000 K": -413}, "vibrational_entropy_J_per_K_mol_atoms": {"50 K": 5.1, "100 K": 13.3, "200 K": 26.5, "298 K": 35.5, "600 K": 52.3, "1000 K": 64.9}, "isochoric_heat_capacity_J_per_K_mol_atoms": {"50 K": 8.1, "100 K": 15.8, "200 K": 21.6, "298 K": 23.3, "600 K": 24.5, "1000 K": 24.8}, "isochoric_specific_heat_at_298_K_J_per_g_K": 0.303, "mean_on_site_force_constant_N_per_m": {"Cu": 103, "Mo": 405, "Se": 151}, "rms_displacement_along_one_axis_at_298_K_Å": {"Cu": 0.123, "Mo": 0.092, "Se": 0.117}, "rms_displacement_along_one_axis_at_0_K_Å": {"Cu": 0.049, "Mo": 0.035, "Se": 0.045}, "rms_displacement_by_axis_at_298_K_Å": {"Cu": {"c": 0.148, "perpendicular to c": 0.109}, "Mo": {"c": 0.11, "perpendicular to c": 0.082}, "Se": {"c": 0.128, "perpendicular to c": 0.111}}}, "ground_state": {"method": "r²SCAN+rVV10", "program": "dft", "energy_above_hull_meV_per_atom": 37, "magnetic_order": "none"}, "notes_on_the_results": {"notes": ["The zone's boundary is listed only where a wave doubles the cell. The softest mode there has 58% of its kinetic energy on Se, 25% on Cu and 18% on Mo, and moves the atoms mostly perpendicular to c.", "The displacements are rough, since they rest on long waves that slide layers, chains or molecules past one another."]}, "run_times": {"this_property": ["r²SCAN+rVV10 single point, 9 runs (7 atoms, 128 k-points): 13 to 28 s each on 4 vCPUs (AMD EPYC), summing to 3.6 min.", "r²SCAN+rVV10 single point, 22 runs (14 atoms, 64 k-points): 8 to 16 s each on 16 vCPUs (AMD EPYC), summing to 5.0 min.", "r²SCAN DFPT permittivity and Born charges with their ground state (7 atoms, 147 k-points, further k-points of its own for the field's response): 13 s on 16 vCPUs (AMD EPYC).", "phonopy, phonon spectrum and thermal properties from given force constants (7 atoms): 3 s on 4 vCPUs (Intel Xeon).", "phonopy, phonon density of states from given force constants (7 atoms): 3 s on 4 vCPUs (Intel Xeon).", "phonopy, phonon dispersion from given force constants (7 atoms): 2 s on 4 vCPUs (Intel Xeon).", "Together these used 99 vCPU-minutes."]}}